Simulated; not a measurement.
{"formula": "Li2NiAl8", "space_group": "P4/mmm", "property": "optical response and colour of a metal", "method": {"name": "r²SCAN", "program": "dft", "known_error": "In our tests on 21 metals, its reflectance near 633 nm missed the measured one by 4 percentage points in the median, but by 19 to 28 in copper, TiN and AuAl₂, and in an earlier test by 38 in VN."}, "notes": ["The spectrum is that of independent particles, without local fields or spin–orbit coupling. The free electrons' damping isn't calculated, but taken as 0.1 eV. The transitions between bands are smeared by 0.1 eV, and their lifetimes, which would smooth peaks and dips, are left out.", "A reflectance is a flat surface's at normal incidence, and the colour is that of its mirror reflection in daylight. They and ε are means over polarisations. The film is free-standing and has that mean ε, and the sunlight is AM1.5G. The sphere is far smaller than the wavelength, and a value for a range is a mean over photon energy. The dip is the lowest clear local minimum from 390 to 750 nm, and its place is only rough.", "The lowest plasmon is taken as the first energy at which ε₁ rises through zero with an ε₂ under 2, or under 5 if that zero is sharp. The strongest peak of energy loss can lie far higher. Over 8 eV ε₁ often grazes zero, so the plasmon can be many eV wide, and another zero could have counted. Its energy hasn't been tested against measurement."], "values": {"unscreened_plasma_energy_of_free_electrons_eV": 6.04, "least_unscreened_plasma_energy_over_polarisations_eV": 5.26, "polarisation_of_plasmon_and_onset": "across c", "lowest_plasmon_eV": 15.4, "interband_onset_eV": null, "reflectance_percent": {"450 nm": 70, "550 nm": 70, "633 nm": 73, "650 nm": 73}, "permittivity_at_633_nm": {"ε1": -21, "ε2": 32}, "dip_in_reflectance": {"wavelength_nm": 490, "reflectance_percent": 68}, "interband_ε2": {"0.5 eV": 107, "0.75 eV": 58, "1 eV": 53, "1.25 eV": 50, "1.5 eV": 45, "2 eV": 30, "3 eV": 17, "5 eV": 3.9}, "plasmonic_quality_−ε1/ε2_at_633_nm": 0.64, "colour_CIELAB": {"L*": 87, "a*": 3, "b*": 0, "C*": 3}, "sunlight_absorbed_by_an_opaque_piece_percent": 26, "daylight_through_a_10_nm_film_percent": 14, "width_of_hyperbolic_range_eV": 0.0, "absorption_of_a_small_sphere_in_water_um2_per_um3": {"400 to 700 nm": 9.0, "700 to 1350 nm": 2.8}, "mean_interband_ε2_from_800_to_2500_nm": 57}, "structure": {"cell": {"a": 4.054, "c": 10.468}, "sites": [["Li", "2g", 0, 0, 0.3104], ["Ni", "1a", 0, 0, 0], ["Al", "2e", 0, 0.5, 0.5], ["Al", "2h", 0.5, 0.5, 0.311], ["Al", "4i", 0, 0.5, 0.1278]], "relaxed_in": "r²SCAN", "starting_structure": "a calculated one from the Alexandria database"}, "ground_state": {"method": "r²SCAN", "program": "dft", "energy_above_hull_meV_per_atom": 10, "magnetic_order": "none"}, "notes_on_the_results": {"notes": ["The free electrons' plasma energy is 6.04 eV (6.4 across c and 5.3 along c). The plasmon is given for light polarised across c, where the crystal conducts best. With the transitions between bands, the lowest plasmon lies at 15.40 eV, where that polarisation's ε₁ rises through zero and ε₂, with the free electrons' part, is 0.19.", "For light polarised across c, the ε₂ of the transitions between bands is already over 1 at 0.3 eV, the lowest energy that is looked at, so no onset is given. A clear window, in which it stays under 1 just above the plasmon, is looked for only where the plasmon lies under 5 eV.", "At 633 nm, depending on the polarisation, it reflects 72% across c and 77% along c, a contrast of 5 points.", "The absorption of a small sphere of it in water has no strong, clear peak between 0.5 and 5 eV, but rises to 70 μm² per μm³ by 5 eV. The sphere's plasmon needs ε₁ near −3.5 and a small ε₂."]}, "run_times": {"this_property": ["r²SCAN single point with independent-particle optics (11 atoms, 384 k-points, 192-point k-mesh for the optics, 84 bands, k·p interpolation between the k-points): 50 s on 4 vCPUs (Intel Xeon)."]}}